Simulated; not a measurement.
{"series": "Ions by the loss of H from MH3(NCMe), in the gas", "what_changes": "the central atom, M", "about": "These values are gathered from the members' own records, and the series may have further members that aren't given here. A pair of members is compared in the methods that have both. The methods disagree on it if two put it in opposite orders, each by more than any stated margin, and it's otherwise too close to tell if one is within that margin. Signs are counted likewise. A percentage is null where the mean size is within the margin. Agreement between methods doesn't show that they're right.", "quantities": [{"quantity": "the threshold at 0 K of dissociative attachment, with the electron on what is lost, in eV", "methods_and_checks": ["A threshold is the least energy that an electron has to bring for the parts at rest, with no barrier or resonance calculated, and a negative one means that the step gives out energy. Single points in PySCF, in a triple-zeta basis with diffuse functions (quadruple zeta for CCSD(T)), on ωB97X-D3(BJ) structures, with a shared spin–orbit shift and, unless the value is vertical, zero-point energy. A member may never have been made. Each ion has the lowest form that any start reached. Other isomers weren't searched for, and may lie lower. Thresholds of attachment aren't checked against measurements."], "members": [{"member": "e⁻ + BH3(NCMe) → BH2(NCMe) + H⁻", "ωB97M-V": 2.43, "PBE0-D3(BJ)": 2.42, "r²SCAN-D4": 2.29, "B2GP-PLYP-D3(BJ)": 2.66, "CCSD(T)": 2.55}, {"member": "e⁻ + AlH3(NCMe) → AlH2(NCMe) + H⁻", "ωB97M-V": 2.65, "PBE0-D3(BJ)": 2.58, "r²SCAN-D4": 2.47, "B2GP-PLYP-D3(BJ)": 2.86, "CCSD(T)": 2.76}, {"member": "e⁻ + GaH3(NCMe) → GaH2(NCMe) + H⁻", "ωB97M-V": 2.74, "PBE0-D3(BJ)": 2.75, "r²SCAN-D4": 2.67, "B2GP-PLYP-D3(BJ)": 2.93, "CCSD(T)": 2.81}, {"member": "e⁻ + InH3(NCMe) → InH2(NCMe) + H⁻", "ωB97M-V": 2.41, "PBE0-D3(BJ)": 2.42, "r²SCAN-D4": 2.34, "B2GP-PLYP-D3(BJ)": 2.56, "CCSD(T)": 2.43}], "agreement": {"margin": 0.05, "all methods": {"on_each_member's_sign": {"agree": 4, "disagree": 0}, "on_each_pair's_order": {"agree": 4, "disagree": 0, "too_close_to_tell": 2}}, "PBE0-D3(BJ) against ωB97M-V": {"on_each_member's_sign": {"agree": 4, "disagree": 0}, "on_each_pair's_order": {"agree": 5, "disagree": 0, "too_close_to_tell": 1}, "mean_difference": -0.015, "mean_absolute_difference_as_percent_of_the_mean_size": 1.0, "mean_absolute_difference_in_changes_between_members_as_percent_of_their_mean_size": 21.5}, "r²SCAN-D4 against ωB97M-V": {"on_each_member's_sign": {"agree": 4, "disagree": 0}, "on_each_pair's_order": {"agree": 5, "disagree": 0, "too_close_to_tell": 1}, "mean_difference": -0.115, "mean_absolute_difference_as_percent_of_the_mean_size": 4.5, "mean_absolute_difference_in_changes_between_members_as_percent_of_their_mean_size": 33.1}, "B2GP-PLYP-D3(BJ) against ωB97M-V": {"on_each_member's_sign": {"agree": 4, "disagree": 0}, "on_each_pair's_order": {"agree": 5, "disagree": 0, "too_close_to_tell": 1}, "mean_difference": 0.195, "mean_absolute_difference_as_percent_of_the_mean_size": 7.6, "mean_absolute_difference_in_changes_between_members_as_percent_of_their_mean_size": 21.5}, "CCSD(T) against ωB97M-V": {"on_each_member's_sign": {"agree": 4, "disagree": 0}, "on_each_pair's_order": {"agree": 4, "disagree": 0, "too_close_to_tell": 2}, "mean_difference": 0.08, "mean_absolute_difference_as_percent_of_the_mean_size": 3.1, "mean_absolute_difference_in_changes_between_members_as_percent_of_their_mean_size": 28.1}}}, {"quantity": "the threshold at 0 K of dissociative ionisation, in eV", "methods_and_checks": ["A threshold is the least energy that an electron has to bring for the parts at rest, with no barrier or resonance calculated, and a negative one means that the step gives out energy. Single points in PySCF, in a triple-zeta basis with diffuse functions (quadruple zeta for CCSD(T)), on ωB97X-D3(BJ) structures, with a shared spin–orbit shift and, unless the value is vertical, zero-point energy. A member may never have been made. Each ion has the lowest form that any start reached. Other isomers weren't searched for, and may lie lower. The check that follows covers only the members that are marked as within it. On 16 measured thresholds of dissociative ionisation (of halomethanes, three hydrides and three carbonyls), ωB97M-V is off by a mean of 0.25 eV (2.1%), which passes the limit of 3% that was set beforehand, as do its trends."], "members": [{"member": "e⁻ + AlH3(NCMe) → AlH2(NCMe)⁺ + H + 2 e⁻", "ωB97M-V": 8.79, "PBE0-D3(BJ)": 8.74, "r²SCAN-D4": 8.82, "B2GP-PLYP-D3(BJ)": 8.72, "CCSD(T)": 8.87}, {"member": "e⁻ + GaH3(NCMe) → GaH2(NCMe)⁺ + H + 2 e⁻", "ωB97M-V": 8.77, "PBE0-D3(BJ)": 8.69, "r²SCAN-D4": 8.81, "B2GP-PLYP-D3(BJ)": 8.7, "CCSD(T)": 8.85}, {"member": "e⁻ + InH3(NCMe) → InH2(NCMe)⁺ + H + 2 e⁻", "ωB97M-V": 8.47, "PBE0-D3(BJ)": 8.35, "r²SCAN-D4": 8.44, "B2GP-PLYP-D3(BJ)": 8.35, "CCSD(T)": 8.51}], "agreement": {"margin": 0.05, "all methods": {"on_each_member's_sign": {"agree": 3, "disagree": 0}, "on_each_pair's_order": {"agree": 2, "disagree": 0, "too_close_to_tell": 1}}, "PBE0-D3(BJ) against ωB97M-V": {"on_each_member's_sign": {"agree": 3, "disagree": 0}, "on_each_pair's_order": {"agree": 2, "disagree": 0, "too_close_to_tell": 1}, "mean_difference": -0.0833, "mean_absolute_difference_as_percent_of_the_mean_size": 1.0, "mean_absolute_difference_in_changes_between_members_as_percent_of_their_mean_size": 21.9}, "r²SCAN-D4 against ωB97M-V": {"on_each_member's_sign": {"agree": 3, "disagree": 0}, "on_each_pair's_order": {"agree": 2, "disagree": 0, "too_close_to_tell": 1}, "mean_difference": 0.0133, "mean_absolute_difference_as_percent_of_the_mean_size": 0.4, "mean_absolute_difference_in_changes_between_members_as_percent_of_their_mean_size": 21.9}, "B2GP-PLYP-D3(BJ) against ωB97M-V": {"on_each_member's_sign": {"agree": 3, "disagree": 0}, "on_each_pair's_order": {"agree": 2, "disagree": 0, "too_close_to_tell": 1}, "mean_difference": -0.0867, "mean_absolute_difference_as_percent_of_the_mean_size": 1.0, "mean_absolute_difference_in_changes_between_members_as_percent_of_their_mean_size": 15.6}, "CCSD(T) against ωB97M-V": {"on_each_member's_sign": {"agree": 3, "disagree": 0}, "on_each_pair's_order": {"agree": 2, "disagree": 0, "too_close_to_tell": 1}, "mean_difference": 0.0667, "mean_absolute_difference_as_percent_of_the_mean_size": 0.8, "mean_absolute_difference_in_changes_between_members_as_percent_of_their_mean_size": 12.5}}}, {"quantity": "the threshold at 0 K of dissociative attachment, with the electron on what remains, in eV", "methods_and_checks": ["A threshold is the least energy that an electron has to bring for the parts at rest, with no barrier or resonance calculated, and a negative one means that the step gives out energy. Single points in PySCF, in a triple-zeta basis with diffuse functions (quadruple zeta for CCSD(T)), on ωB97X-D3(BJ) structures, with a shared spin–orbit shift and, unless the value is vertical, zero-point energy. A member may never have been made. Each ion has the lowest form that any start reached. Other isomers weren't searched for, and may lie lower. Thresholds of attachment aren't checked against measurements."], "members": [{"member": "e⁻ + AlH3(NCMe) → AlH2(NCMe)⁻ (rearranged) + H", "note": "AlH2(NCMe)⁻ has 1 new Al–C contact at a bonding distance (1.91 Å). So this value isn't comparable with an intact ion's.", "ωB97M-V": 1.9, "PBE0-D3(BJ)": 1.75, "r²SCAN-D4": 1.76, "B2GP-PLYP-D3(BJ)": 1.97, "CCSD(T)": 1.91}, {"member": "e⁻ + GaH3(NCMe) → GaH2(NCMe)⁻ (rearranged) + H", "note": "GaH2(NCMe)⁻ has 1 new Ga–C contact at a bonding distance (1.94 Å). So this value isn't comparable with an intact ion's.", "ωB97M-V": 2.31, "PBE0-D3(BJ)": 2.11, "r²SCAN-D4": 2.11, "B2GP-PLYP-D3(BJ)": 2.28, "CCSD(T)": 2.22}, {"member": "e⁻ + InH3(NCMe) → InH2(NCMe)⁻ (as loosely held pieces) + H", "note": "InH2(NCMe)⁻ has 1 stretched or broken In–N bond (6.59 Å). Without the long bond, its pieces are InH2 (Hirshfeld charge -0.85) and C2H3N (Hirshfeld charge -0.15). So this value isn't comparable with an intact ion's.", "ωB97M-V": 1.73, "PBE0-D3(BJ)": 1.6, "r²SCAN-D4": 1.68, "B2GP-PLYP-D3(BJ)": 1.69, "CCSD(T)": 1.68}], "agreement": {"margin": 0.05, "all methods": {"on_each_member's_sign": {"agree": 3, "disagree": 0}, "on_each_pair's_order": {"agree": 3, "disagree": 0}}, "PBE0-D3(BJ) against ωB97M-V": {"on_each_member's_sign": {"agree": 3, "disagree": 0}, "on_each_pair's_order": {"agree": 3, "disagree": 0}, "mean_difference": -0.16, "mean_absolute_difference_as_percent_of_the_mean_size": 8.1, "mean_absolute_difference_in_changes_between_members_as_percent_of_their_mean_size": 12.1}, "r²SCAN-D4 against ωB97M-V": {"on_each_member's_sign": {"agree": 3, "disagree": 0}, "on_each_pair's_order": {"agree": 3, "disagree": 0}, "mean_difference": -0.13, "mean_absolute_difference_as_percent_of_the_mean_size": 6.6, "mean_absolute_difference_in_changes_between_members_as_percent_of_their_mean_size": 25.9}, "B2GP-PLYP-D3(BJ) against ωB97M-V": {"on_each_member's_sign": {"agree": 3, "disagree": 0}, "on_each_pair's_order": {"agree": 3, "disagree": 0}, "mean_difference": 0.0, "mean_absolute_difference_as_percent_of_the_mean_size": 2.4, "mean_absolute_difference_in_changes_between_members_as_percent_of_their_mean_size": 19.0}, "CCSD(T) against ωB97M-V": {"on_each_member's_sign": {"agree": 3, "disagree": 0}, "on_each_pair's_order": {"agree": 3, "disagree": 0}, "mean_difference": -0.0433, "mean_absolute_difference_as_percent_of_the_mean_size": 2.5, "mean_absolute_difference_in_changes_between_members_as_percent_of_their_mean_size": 17.2}}}]}